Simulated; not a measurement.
{"formula": "PtCrSbO6", "space_group": "P4_2nm", "property": "magnetic ground state among collinear orders", "method": {"name": "r²SCAN+U (U = 1 eV on Cr)", "program": "dft", "known_error": "On oxides and halides with a U in our tests, it told rightly whether a magnet has a net moment or is an antiferromagnet in 158 of 184, missed measured ordered moments by 0.3 μB on average, and gave an order to 10 of 11 that really have none. Its competing phases and elements may have used one too. Put on one zero, their energies agreed within 0.13 meV per atom in nine of ten, but about one magnetic run in fifty ended in another state."}, "notes": ["The moments are spins alone, and a site's is that within a sphere whose radius is about 0.4 of its atom's shortest bond.", "The values with spin–orbit coupling rest on a further run, with no atom moved and the spins started along c. All the others leave it out.", "In our tests on oxides, the gap in r²SCAN with a U missed measured ones by 0.5 eV on average, and was about as often too wide as too narrow."], "caution": "Some of these results are doubtful; see the notes after them.", "structure": {"cell": {"a": 4.579, "c": 9.303}, "sites": [["Pt", "2a", 0, 0, 0], ["Cr", "2a", 0, 0, 0.3335], ["Sb", "2a", 0, 0, 0.6657], ["O", "4c", 0.1924, 0.1924, 0.1694], ["O", "4c", 0.1917, 0.1917, 0.4995], ["O", "4c", 0.194, 0.194, 0.8314]], "relaxed_in": "r²SCAN+U (U = 1 eV on Cr)", "starting_structure": "a calculated one from the Alexandria database"}, "values": {"magnetic_order": "antiferromagnetic", "kind_of_order_is_decided_in_this_method": true, "net_moment_μB_per_formula_unit": 0.0, "site_moments_μB": {"Cr": [2.41, -2.41]}, "with_spin_orbit": {"sizes_of_spin_moments_μB": {"Cr": 2.41}}, "without_it_on_the_same_k_points": {"sizes_of_spin_moments_μB": {"Cr": 2.41}}, "list_of_orders": [{"order": "the ground state's order (spins opposed in all of the Cr–Cr pairs at 4.58 Å and half at 5.67 Å)", "energy_meV_per_magnetic_atom": -2.6}, {"order": "spins opposed in half of the Cr–Cr pairs at 4.58 Å and half at 5.67 Å", "energy_meV_per_magnetic_atom": -1.9}, {"order": "spins opposed in none of the Cr–Cr pairs at 4.58 Å and all at 5.67 Å", "energy_meV_per_magnetic_atom": 0.0}, {"order": "spins opposed in none of the Cr–Cr pairs at 4.58 Å and half at 5.67 Å", "energy_meV_per_magnetic_atom": 0.0}, {"order": "parallel spins", "energy_meV_per_magnetic_atom": 0}]}, "ground_state": {"method": "r²SCAN+U", "program": "dft", "energy_above_hull_meV_per_atom": 0}, "notes_on_the_results": {"notes": ["By their coarse meshes of k-points, the list's energies can be several meV off.", "Spins are opposed in all of the Cr–Cr pairs at 4.58 Å and in half at 5.67 Å. The spins form (111) layers 1.5 Å apart, two up and two down.", "This is the lowest state found from eight collinear starts. The list's distances and energies, per Cr, are from rougher runs with fewer k-points, on the structure relaxed from parallel spins. With the full k-points, and relaxed only where that promised a gain, this state lies 2.6 meV per Cr below parallel spins. Relaxing this order promised next to no gain, so its structure is the one to which the parallel start relaxed. The list leaves out the state without moments, which lies at +2573."]}}